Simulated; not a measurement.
{"material": "amorphous C₈₀Si₂₀ at 2.629 g/cm³", "nominal_atomic_percent": {"C": 80.0, "Si": 20.0}, "how_its_cells_were_made": "Learned potentials (NEPs) cooled 6 melts of about 100 atoms (starting temperature 4300 to 4700 K) at 37 to 160 K/ps, at the stated density. Of several coolings of each, the amorphous one of lowest energy was annealed by the learned potential PET-MAD. The amorphous ones were 5 from NEP89. VASP, in r²SCAN+rVV10 without spin, then relaxed each glass's atoms at 0 K. Springs hindered gas molecules from forming while it was hot. The density is an input. So fast a quench leaves far more dangling bonds than a real film has, and the composition may really crystallise or unmix.", "remarks": ["Some of these results are doubtful; see the notes after them."], "cell": "Number 3 of 5. One cell's values scatter about the glass's.", "atoms_in_the_cell": {"C": 80, "Si": 20}, "structure": {"method": "A learned potential's quench, last relaxed in r²SCAN+rVV10 by our DFT code.", "cubic_cell_side_angstrom": 9.871, "positions_angstrom": {"C": [[2.86, 4.47, 6.27], [8.13, 3.54, 7.49], [4.54, 6.1, 3.92], [8.07, 3.15, 9.06], [0.92, 8.59, 8.79], [9.45, 0.2, 2.02], [5.42, 1.0, 7.21], [2.33, 5.73, 5.97], [1.79, 7.54, 8.68], [1.55, 8.53, 2.21], [3.99, 8.54, 2.0], [5.51, 6.88, 5.92], [8.14, 7.92, 1.29], [6.94, 9.33, 8.88], [8.31, 1.57, 9.39], [2.69, 9.35, 2.02], [7.38, 1.22, 0.77], [8.68, 3.91, 1.6], [3.11, 7.83, 9.26], [6.68, 3.35, 9.62], [0.3, 1.1, 6.48], [1.53, 2.98, 2.09], [3.3, 9.6, 4.76], [7.24, 8.99, 1.66], [5.26, 2.46, 1.71], [0.58, 7.26, 5.93], [9.35, 3.46, 5.21], [4.91, 3.73, 2.47], [1.82, 7.96, 5.62], [4.1, 4.07, 6.93], [7.67, 0.71, 8.23], [2.69, 0.83, 1.76], [0.26, 9.68, 8.9], [0.58, 2.93, 4.31], [3.98, 5.93, 2.65], [8.01, 0.43, 1.99], [4.27, 8.67, 4.43], [4.28, 7.22, 4.96], [2.89, 7.0, 5.6], [0.54, 5.29, 8.51], [9.1, 7.64, 2.43], [6.11, 5.56, 5.67], [5.47, 5.15, 4.37], [1.92, 7.18, 2.09], [7.56, 3.33, 2.07], [1.54, 1.61, 1.78], [3.93, 4.64, 2.04], [0.29, 1.11, 1.27], [6.65, 2.58, 1.09], [1.68, 6.14, 8.77], [6.6, 9.74, 0.46], [5.01, 8.96, 3.14], [3.43, 7.06, 1.86], [0.16, 8.84, 2.37], [5.76, 4.07, 8.95], [3.27, 6.8, 0.4], [0.56, 2.46, 7.15], [2.8, 5.6, 9.58], [7.15, 3.56, 3.51], [6.07, 7.69, 6.84], [7.33, 7.24, 7.5], [0.89, 5.93, 6.14], [6.68, 1.48, 7.38], [9.51, 3.62, 6.74], [2.01, 9.34, 5.32], [8.13, 7.37, 0.01], [4.11, 8.66, 8.89], [8.95, 4.03, 0.13], [9.6, 4.55, 2.63], [1.21, 0.7, 5.49], [1.64, 1.95, 4.73], [5.78, 4.09, 3.53], [0.03, 5.11, 7.03], [6.53, 8.6, 3.05], [9.83, 1.18, 9.71], [7.52, 7.96, 8.77], [2.94, 2.77, 9.47], [7.08, 2.75, 6.73], [0.54, 4.08, 9.53], [0.65, 3.48, 3.06]], "Si": [[2.38, 4.1, 0.87], [5.37, 9.15, 7.73], [5.88, 4.22, 7.04], [2.12, 2.81, 6.32], [3.45, 1.56, 4.38], [7.27, 0.5, 3.77], [3.93, 4.17, 8.79], [3.95, 1.67, 0.64], [9.1, 9.82, 7.29], [9.21, 5.89, 9.8], [4.19, 2.11, 6.51], [5.19, 1.12, 3.09], [4.78, 9.42, 0.51], [7.78, 2.44, 4.96], [8.71, 7.95, 5.99], [7.99, 5.56, 6.91], [1.14, 2.47, 8.92], [8.43, 4.89, 4.09], [0.36, 6.2, 1.96], [7.83, 7.34, 3.84]]}}, "density": {"method": "It's an input.", "g_per_cm3": 2.63}, "pressure": {"method": "The static pressure at that density, in r²SCAN+rVV10 by our DFT code.", "known_error": "It was within 1.5 GPa of VASP's in 19 films. It depends on the quench, and isn't a prediction of a deposited film's stress.", "gpa": 2.6}, "thermal_conductivity": {"method": "Calculated by the harmonic theory of Allen and Feldman, in r²SCAN+rVV10 without spin, by our plane-wave PAW DFT code. That relaxed the cell's atoms again at its volume, to 0.003 eV/Å, and found its force constants by perturbation theory, at 500 eV and the k-point (¼, ¼, ¼). They were interpolated to 4×4×4 wavevectors. The long-ranged forces of the Born charges are left out in this cell, where the filled and empty levels at that k-point, which may be a defect's, lie within 0.5 eV, and the levels there are smeared by 0.05 eV. A mode's diffusivity sums its couplings to the others by the heat flux, and we gave that sum's delta function a Gaussian's standard deviation of 2.3 meV, which is four spacings of the lower half of the modes. The modes have Bose–Einstein statistics, and the structure is frozen at every temperature. Anharmonicity, the long free paths of sound waves, any electrons' heat and a film's interfaces are left out.", "known_error": "It failed its check, and can read far too low. For 17 films of silicon nitride, silicon and carbon at room temperature, it gave a median 0.7 of the measured value, and 0.4 to 1.0 for eight in ten. It told them apart no better than one constant does. Hydrogenated silicon came out at a third of the measured value, and a bulk diamond-like carbon at under a tenth. Three carbon films read 0.8 to 1.5 at room temperature, and 0.4 to 0.9 at 100 K.", "cautions": ["Some of these results are doubtful; see the notes after them."], "at_300_k_w_per_m_k": 1.25, "along_x_y_and_z_at_300_k_w_per_m_k": [1.3, 1.43, 1.02], "by_temperature_w_per_m_k": {"100 K": 0.409, "150 K": 0.687, "200 K": 0.921, "250 K": 1.11, "300 K": 1.25, "400 K": 1.44, "500 K": 1.56, "600 K": 1.63}, "notes_on_the_results": {"cautions": ["In this cell, halving or doubling the Gaussian changes the value at 100 K by 21%."]}}, "notes_on_the_results": {"remarks": ["1 of the 6 melts ended with crystallites or stacked layers, and is left out."]}, "run_times": ["r²SCAN+rVV10 relaxation, perturbation theory and Allen–Feldman sums in our DFT code (100 atoms): 403 s on 16 vCPUs (AMD EPYC)."]}